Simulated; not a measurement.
{"formula": "Tl2Mn(SO4)2·6H2O", "space_group": "P2_1/c", "property": "phonon spectrum", "method": {"name": "harmonic phonons by finite displacements in r²SCAN+U+rVV10", "program": "The DFT code for the forces and phonopy 4.13 for the interpolation, with our own scripts for the force constants and sums", "known_error": "In our tests of r²SCAN on magnetic insulators, mostly with a U, the highest optical frequency at Γ, without any longitudinal shift, was typically 1% from the measured one and at worst 35% (17 crystals), and the entropy, which lacks the spins' part, up to 22% too low (4)."}, "notes": ["The force constants are from frozen waves at 8 distinct wavevectors, on a superlattice that is at least 12 Å across.", "The LO–TO splitting is from Born charges and ε∞ found by perturbation theory with PBEsol+U, on the crystal as relaxed in PBEsol+U, with a U of 3.9 eV on Mn, so the longitudinal modes and the highest frequency are less sure than the rest.", "The optical frequencies at Γ are without the shift of the longitudinal modes.", "The sums over the modes are given whether or not the crystal survives to each temperature, and leave out anharmonicity, thermal expansion and the spins' part.", "An instability between the calculated wavevectors could be missed, as could a weak one to a uniform strain.", "The Debye temperature is that of a Debye spectrum with the same mean frequency, and can lie far from the usual one, which rests on the sound waves.", "The dispersion's lines are in the reciprocal axes of the conventional cell, and run from Γ up to the wave that doubles the primitive cell. A point with * is interpolated, which is least sure for the lowest branches, and can make a real mode imaginary. At ζ = 0 the longitudinal modes have their shift for that direction. Only the lowest and the highest modes are listed, and … stands for the rest.", "Wavevectors q are in the reciprocal axes of the conventional cell.", "The vibrations are calculated without spin–orbit coupling, which can shift them with such heavy atoms.", "The remaining notes are on the crystal's structure and ground state.", "In our tests on oxides of divalent Mn or Ni, the gap in r²SCAN with a U was mostly too narrow, by up to 1.8 eV.", "With spin–orbit coupling a gap in r²SCAN+U+rVV10 is usually too narrow, so it needn't be nearer the real one than the gap without.", "r²SCAN+U+rVV10 can choose the wrong magnetic order, or give one to a crystal that really has none."], "caution": "The crystal's structure or ground state is in some doubt; see the notes after the results.", "values": {"has_imaginary_modes": false, "highest_frequency_cm-1": 3515, "optical_frequencies_at_gamma_cm-1": [25, 29, 32, 32, 36, 36, 39, 41, 42, 47, 49, 53, 58, 66, 67, 77, 79, 83, 83, 84, 87, 89, 93, 98, 105, 105, 105, 108, 112, 115, 121, 123, 126, 128, 130, 133, 134, 137, 137, 150, 152, 159, 160, 162, 163, 168, 176, 181, 182, 190, 192, 220, 221, 222, 223, 229, 239, 240, 253, 261, 262, 274, 274, 302, 303, 317, 329, 335, 343, 360, 365, 371, 375, 383, 385, 424, 426, 431, 434, 457, 459, 461, 469, 530, 534, 580, 587, 591, 592, 593, 593, 595, 599, 604, 606, 606, 608, 614, 614, 618, 619, 623, 624, 668, 672, 677, 680, 734, 737, 749, 750, 775, 783, 784, 789, 790, 790, 799, 805, 839, 841, 850, 853, 865, 871, 872, 877, 899, 904, 907, 909, 974, 974, 976, 976, 1060, 1060, 1063, 1063, 1067, 1086, 1089, 1091, 1119, 1120, 1126, 1139, 1627, 1629, 1630, 1632, 1643, 1643, 1644, 1646, 1668, 1668, 1670, 1673, 3250, 3253, 3254, 3259, 3324, 3324, 3331, 3332, 3354, 3358, 3359, 3372, 3373, 3377, 3378, 3410, 3446, 3448, 3449, 3450, 3468, 3470, 3476, 3483], "highest_longitudinal_frequency_at_gamma_cm-1": 3515, "frequencies_at_zone_boundary_cm-1": {"q = (0, 1/2, 0)": [15, 15, 19, 19, 32, 32, 36, 36, 39, 39, 43, 43, 50, 50, 57, 57, 66, 66, 76, 76, 81, 81, 86, 86, 94, 94, 97, 97, 104, 104, 116, 116, 120, 120, 125, 125, 131, 131, 134, 134, 142, 142, 152, 152, 158, 158, 166, 166, 173, 173, 181, 181, 192, 192, 220, 220, 222, 222, 232, 232, 249, 249, 263, 263, 275, 275, 301, 301, 321, 321, 341, 341, 367, 367, 375, 375, 383, 383, 425, 425, 432, 432, 458, 458, 465, 465, 534, 534, 583, 583, 593, 593, 594, 594, 596, 596, 605, 605, 607, 607, 614, 614, 619, 619, 624, 624, 672, 672, 682, 682, 735, 735, 755, 755, 781, 781, 783, 783, 794, 794, 802, 802, 844, 844, 847, 847, 870, 870, 875, 875, 904, 904, 907, 907, 974, 974, 976, 976, 1060, 1060, 1063, 1063, 1074, 1074, 1108, 1108, 1120, 1120, 1143, 1143, 1628, 1628, 1630, 1630, 1644, 1644, 1645, 1645, 1668, 1668, 1672, 1672, 3251, 3251, 3257, 3257, 3327, 3327, 3332, 3332, 3356, 3356, 3368, 3368, 3376, 3376, 3410, 3410, 3448, 3448, 3450, 3450, 3470, 3470, 3481, 3481], "q = (0, 0, 1/2)": [21, 21, 29, 29, 30, 30, 32, 32, 37, 37, 44, 44, 56, 56, 60, 60, 67, 67, 75, 75, 84, 84, 91, 91, 93, 93, 102, 102, 103, 103, 107, 107, 116, 116, 122, 122, 127, 127, 130, 130, 134, 134, 154, 154, 159, 159, 169, 169, 179, 179, 191, 191, 199, 199, 220, 220, 220, 220, 231, 231, 249, 249, 261, 261, 280, 280, 290, 290, 321, 321, 343, 343, 363, 363, 378, 378, 384, 384, 428, 428, 429, 429, 460, 460, 465, 465, 525, 525, 583, 583, 590, 590, 596, 596, 601, 601, 605, 605, 606, 606, 615, 615, 618, 618, 624, 624, 670, 670, 681, 681, 739, 739, 748, 748, 781, 781, 789, 789, 793, 793, 799, 799, 841, 841, 853, 853, 869, 869, 877, 877, 901, 901, 908, 908, 974, 974, 976, 976, 1058, 1058, 1063, 1063, 1075, 1075, 1090, 1090, 1132, 1132, 1143, 1143, 1628, 1628, 1632, 1632, 1644, 1644, 1647, 1647, 1669, 1669, 1671, 1671, 3256, 3256, 3268, 3268, 3325, 3325, 3334, 3334, 3356, 3356, 3368, 3368, 3376, 3376, 3385, 3385, 3449, 3449, 3450, 3450, 3475, 3475, 3495, 3495], "q = (1/2, 0, 0)": [26, 28, 28, 30, 32, 32, 34, 39, 44, 44, 46, 49, 54, 56, 58, 71, 73, 75, 76, 77, 81, 84, 89, 89, 89, 92, 92, 95, 97, 98, 102, 106, 106, 109, 120, 125, 125, 126, 131, 133, 139, 143, 144, 144, 155, 156, 163, 163, 169, 179, 179, 181, 184, 200, 223, 225, 230, 231, 236, 244, 253, 256, 258, 263, 275, 276, 289, 292, 316, 316, 336, 342, 357, 359, 365, 370, 401, 402, 430, 434, 438, 440, 456, 457, 458, 467, 529, 532, 578, 578, 585, 585, 599, 600, 600, 601, 604, 605, 609, 611, 624, 624, 624, 630, 631, 631, 668, 673, 676, 677, 740, 742, 748, 750, 770, 783, 783, 784, 801, 803, 810, 812, 834, 836, 838, 844, 867, 874, 875, 877, 904, 905, 908, 910, 975, 975, 975, 975, 1066, 1067, 1068, 1071, 1086, 1089, 1090, 1112, 1122, 1127, 1129, 1133, 1627, 1629, 1630, 1631, 1643, 1645, 1645, 1649, 1666, 1667, 1668, 1670, 3254, 3256, 3259, 3259, 3322, 3325, 3330, 3332, 3357, 3358, 3359, 3361, 3374, 3377, 3394, 3398, 3445, 3446, 3446, 3447, 3477, 3484, 3485, 3501], "q = (1/2, 1/2, 0)": [27, 27, 29, 29, 32, 32, 37, 37, 42, 42, 46, 46, 56, 56, 67, 67, 75, 75, 77, 77, 84, 84, 88, 88, 92, 92, 94, 94, 97, 97, 106, 106, 114, 114, 117, 117, 128, 128, 131, 131, 137, 137, 144, 144, 160, 160, 164, 164, 168, 168, 181, 181, 192, 192, 223, 223, 233, 233, 240, 240, 255, 255, 260, 260, 276, 276, 290, 290, 314, 314, 339, 339, 358, 358, 369, 369, 401, 401, 432, 432, 438, 438, 457, 457, 462, 462, 530, 530, 578, 578, 585, 585, 599, 599, 601, 601, 606, 606, 608, 608, 624, 624, 627, 627, 632, 632, 671, 671, 676, 676, 741, 741, 750, 750, 775, 775, 784, 784, 803, 803, 811, 811, 837, 837, 838, 838, 871, 871, 876, 876, 906, 906, 907, 907, 975, 975, 975, 975, 1066, 1066, 1072, 1072, 1083, 1083, 1100, 1100, 1122, 1122, 1137, 1137, 1628, 1628, 1630, 1630, 1644, 1644, 1648, 1648, 1666, 1666, 1669, 1669, 3256, 3256, 3258, 3258, 3325, 3325, 3330, 3330, 3357, 3357, 3360, 3360, 3375, 3375, 3396, 3396, 3446, 3446, 3447, 3447, 3479, 3479, 3495, 3495], "q = (1/2, 1/2, 1/2)": [27, 27, 30, 30, 33, 33, 37, 37, 38, 38, 46, 46, 54, 54, 63, 63, 74, 74, 74, 74, 80, 80, 86, 86, 94, 94, 97, 97, 99, 99, 107, 107, 114, 114, 114, 114, 119, 119, 126, 126, 140, 140, 149, 149, 155, 155, 164, 164, 177, 177, 194, 194, 198, 198, 219, 219, 229, 229, 239, 239, 249, 249, 258, 258, 274, 274, 296, 296, 309, 309, 340, 340, 359, 359, 368, 368, 403, 403, 431, 431, 439, 439, 459, 459, 462, 462, 528, 528, 576, 576, 586, 586, 603, 603, 603, 603, 604, 604, 605, 605, 623, 623, 629, 629, 630, 630, 672, 672, 675, 675, 744, 744, 745, 745, 774, 774, 787, 787, 805, 805, 806, 806, 835, 835, 840, 840, 872, 872, 876, 876, 905, 905, 908, 908, 975, 975, 975, 975, 1069, 1069, 1071, 1071, 1092, 1092, 1097, 1097, 1124, 1124, 1127, 1127, 1629, 1629, 1630, 1630, 1645, 1645, 1646, 1646, 1666, 1666, 1668, 1668, 3254, 3254, 3258, 3258, 3324, 3324, 3330, 3330, 3359, 3359, 3359, 3359, 3378, 3378, 3393, 3393, 3446, 3446, 3447, 3447, 3484, 3484, 3492, 3492], "q = (0, 1/2, 1/2)": [27, 27, 28, 28, 31, 31, 33, 33, 40, 40, 44, 44, 56, 56, 61, 61, 63, 63, 79, 79, 79, 79, 92, 92, 95, 95, 99, 99, 103, 103, 104, 104, 120, 120, 122, 122, 125, 125, 131, 131, 137, 137, 156, 156, 156, 156, 169, 169, 180, 180, 193, 193, 200, 200, 216, 216, 223, 223, 230, 230, 253, 253, 259, 259, 275, 275, 289, 289, 321, 321, 342, 342, 365, 365, 378, 378, 385, 385, 428, 428, 429, 429, 460, 460, 464, 464, 525, 525, 582, 582, 590, 590, 595, 595, 601, 601, 605, 605, 606, 606, 615, 615, 617, 617, 624, 624, 672, 672, 680, 680, 738, 738, 750, 750, 782, 782, 786, 786, 796, 796, 797, 797, 843, 843, 848, 848, 874, 874, 874, 874, 904, 904, 905, 905, 974, 974, 976, 976, 1059, 1059, 1062, 1062, 1074, 1074, 1092, 1092, 1130, 1130, 1146, 1146, 1630, 1630, 1630, 1630, 1644, 1644, 1647, 1647, 1669, 1669, 1671, 1671, 3258, 3258, 3263, 3263, 3326, 3326, 3334, 3334, 3361, 3361, 3365, 3365, 3380, 3380, 3382, 3382, 3449, 3449, 3449, 3449, 3476, 3476, 3492, 3492], "q = (1/2, 0, 1/2)": [28, 28, 30, 30, 33, 33, 36, 36, 40, 40, 45, 45, 54, 54, 60, 60, 71, 71, 74, 74, 79, 79, 89, 89, 92, 92, 94, 94, 99, 99, 104, 104, 110, 110, 114, 114, 123, 123, 131, 131, 139, 139, 150, 150, 157, 157, 161, 161, 177, 177, 196, 196, 197, 197, 218, 218, 231, 231, 238, 238, 248, 248, 259, 259, 275, 275, 296, 296, 311, 311, 340, 340, 358, 358, 367, 367, 403, 403, 431, 431, 440, 440, 458, 458, 462, 462, 528, 528, 576, 576, 586, 586, 602, 602, 603, 603, 605, 605, 607, 607, 624, 624, 627, 627, 632, 632, 671, 671, 677, 677, 743, 743, 746, 746, 774, 774, 787, 787, 804, 804, 807, 807, 834, 834, 841, 841, 870, 870, 877, 877, 904, 904, 910, 910, 975, 975, 975, 975, 1068, 1068, 1072, 1072, 1089, 1089, 1102, 1102, 1121, 1121, 1128, 1128, 1628, 1628, 1631, 1631, 1643, 1643, 1647, 1647, 1666, 1666, 1668, 1668, 3254, 3254, 3259, 3259, 3323, 3323, 3331, 3331, 3359, 3359, 3359, 3359, 3378, 3378, 3392, 3392, 3446, 3446, 3447, 3447, 3483, 3483, 3494, 3494]}, "dispersion_cm-1": {"(ζ, 0, 0)": {"ζ = 0": [0, 0, 0, 26, 29, 32, 33, 36, 36, 39, 41, 42, 47, 49, 53, 66, 67, "…", 3467, 3469, 3470, 3476, 3483], "ζ = 1/4*": [17, 18, 26, 31, 32, 34, 36, 37, 38, 42, 42, 45, 50, 53, 58, 60, "…", 3455, 3473, 3479, 3480, 3494], "ζ = 1/2": [26, 28, 28, 30, 32, 32, 34, 39, 44, 44, 46, 49, 54, 56, 58, "…", 3447, 3477, 3484, 3485, 3501]}, "(0, ζ, 0)": {"ζ = 0": [0, 0, 0, 26, 29, 32, 33, 36, 37, 39, 41, 42, 47, 49, 55, 58, 66, "…", 3452, 3468, 3470, 3480, 3483], "ζ = 1/4*": [8, 10, 21, 25, 26, 32, 33, 35, 39, 40, 40, 44, 45, 52, 55, "…", 3451, 3469, 3470, 3480, 3482], "ζ = 1/2": [15, 15, 19, 19, 32, 32, 36, 36, 39, 39, 43, 43, 50, 50, 57, 57, 66, 66, 76, 76, 81, 81, 86, 86, 94, 94, 97, 97, 104, 104, "…", 3410, 3410, 3448, 3448, 3450, 3450, 3470, 3470, 3481, 3481]}, "(0, 0, ζ)": {"ζ = 0": [0, 0, 0, 26, 29, 32, 33, 36, 36, 39, 41, 42, 49, 50, 53, 58, 66, "…", 3450, 3470, 3476, 3483, 3507], "ζ = 1/4*": [13, 17, 26, 28, 30, 31, 32, 34, 36, 39, 41, 47, 51, 57, 58, "…", 3451, 3472, 3476, 3487, 3503], "ζ = 1/2": [21, 21, 29, 29, 30, 30, 32, 32, 37, 37, 44, 44, 56, 56, 60, 60, 67, 67, 75, 75, 84, 84, 91, 91, 93, 93, 102, 102, 103, 103, "…", 3385, 3385, 3449, 3449, 3450, 3450, 3475, 3475, 3495, 3495]}}, "density_of_states": {"bin_width_cm-1": 200, "percent_of_modes": [29, 13, 9, 14, 10, 6, 0, 0, 6, 0, 0, 0, 0, 0, 0, 0, 8, 4]}, "mean_frequency_cm-1": 905, "mean_frequency_by_element_cm-1": {"Tl": 43, "Mn": 179, "H": 1690, "S": 663, "O": 443}, "debye_temperature_of_the_mean_frequency_K": 1737, "widest_gap_cm-1": 1577, "branch_groups": [{"branches": 54, "range_cm-1": [0, 201], "kinetic_energy_percent": {"O": 60, "Tl": 22}}, {"branches": 12, "range_cm-1": [214, 281], "kinetic_energy_percent": {"O": 87}}, {"branches": 4, "range_cm-1": [289, 329], "kinetic_energy_percent": {"O": 91}}, {"branches": 2, "range_cm-1": [335, 350], "kinetic_energy_percent": {"O": 70, "Mn": 23}}, {"branches": 6, "range_cm-1": [357, 403], "kinetic_energy_percent": {"O": 77, "Mn": 16}}, {"branches": 4, "range_cm-1": [424, 440], "kinetic_energy_percent": {"O": 96}}, {"branches": 4, "range_cm-1": [456, 469], "kinetic_energy_percent": {"O": 96}}, {"branches": 2, "range_cm-1": [525, 539], "kinetic_energy_percent": {"H": 77, "O": 18}}, {"branches": 18, "range_cm-1": [575, 632], "kinetic_energy_percent": {"O": 51, "H": 35, "S": 14}}, {"branches": 4, "range_cm-1": [668, 683], "kinetic_energy_percent": {"H": 91}}, {"branches": 4, "range_cm-1": [733, 759], "kinetic_energy_percent": {"H": 92}}, {"branches": 8, "range_cm-1": [770, 816], "kinetic_energy_percent": {"H": 93}}, {"branches": 4, "range_cm-1": [834, 854], "kinetic_energy_percent": {"H": 94}}, {"branches": 4, "range_cm-1": [865, 880], "kinetic_energy_percent": {"H": 94}}, {"branches": 4, "range_cm-1": [899, 911], "kinetic_energy_percent": {"H": 97}}, {"branches": 4, "range_cm-1": [974, 976], "kinetic_energy_percent": {"O": 99}}, {"branches": 12, "range_cm-1": [1058, 1151], "kinetic_energy_percent": {"O": 54, "S": 44}}, {"branches": 4, "range_cm-1": [1627, 1632], "kinetic_energy_percent": {"H": 94}}, {"branches": 4, "range_cm-1": [1642, 1649], "kinetic_energy_percent": {"H": 94}}, {"branches": 4, "range_cm-1": [1666, 1673], "kinetic_energy_percent": {"H": 94}}, {"branches": 4, "range_cm-1": [3250, 3280], "kinetic_energy_percent": {"H": 94}}, {"branches": 4, "range_cm-1": [3321, 3335], "kinetic_energy_percent": {"H": 94}}, {"branches": 8, "range_cm-1": [3354, 3412], "kinetic_energy_percent": {"H": 94}}, {"branches": 8, "range_cm-1": [3443, 3515], "kinetic_energy_percent": {"H": 94}}], "zero_point_energy_meV_per_atom": 168.4, "vibrational_free_energy_meV_per_atom": {"50 K": 168, "100 K": 165, "200 K": 155, "298 K": 139, "600 K": 65, "1000 K": -77}, "vibrational_entropy_J_per_K_mol_atoms": {"50 K": 3.0, "100 K": 6.8, "200 K": 12.9, "298 K": 17.8, "600 K": 28.9, "1000 K": 38.8}, "isochoric_heat_capacity_J_per_K_mol_atoms": {"50 K": 4.1, "100 K": 7.0, "200 K": 10.8, "298 K": 13.5, "600 K": 18.1, "1000 K": 20.7}, "isochoric_specific_heat_at_298_K_J_per_g_K": 0.549, "mean_on_site_force_constant_N_per_m": {"Tl": 32, "Mn": 162, "H": 254, "S": 1191, "O": 429}, "rms_displacement_along_one_axis_at_298_K_Å": {"Tl": 0.182, "Mn": 0.143, "H": 0.203, "S": 0.142, "O": 0.177}, "rms_displacement_along_one_axis_at_0_K_Å": {"Tl": 0.048, "Mn": 0.053, "H": 0.139, "S": 0.051, "O": 0.076}, "rms_displacement_by_axis_at_298_K_Å": {"Tl": {"a": 0.176, "b": 0.182, "c": 0.184}, "Mn": {"a": 0.149, "b": 0.145, "c": 0.137}, "H": {"a": 0.201, "b": 0.206, "c": 0.199}, "S": {"a": 0.152, "b": 0.141, "c": 0.134}, "O": {"a": 0.181, "b": 0.173, "c": 0.176}}}, "structure": {"cell": {"a": 6.144, "b": 12.361, "c": 9.17, "beta": 106.44}, "sites": [["Tl", "4e", 0.3549, 0.1528, 0.6433], ["Mn", "2a", 0, 0, 0], ["H", "4e", 0.007, 0.694, 0.6509], ["H", "4e", 0.0698, 0.6016, 0.7759], ["H", "4e", 0.0964, 0.1258, 0.2598], ["H", "4e", 0.328, 0.0936, 0.2277], ["H", "4e", 0.335, 0.6517, 0.5229], ["H", "4e", 0.3564, 0.5631, 0.4065], ["S", "4e", 0.2623, 0.6297, 0.087], ["O", "4e", 0.0284, 0.1192, 0.8269], ["O", "4e", 0.0469, 0.6724, 0.1087], ["O", "4e", 0.1692, 0.1136, 0.1789], ["O", "4e", 0.2156, 0.5607, 0.9503], ["O", "4e", 0.3175, 0.5736, 0.5021], ["O", "4e", 0.383, 0.5637, 0.2215], ["O", "4e", 0.4111, 0.7214, 0.0735]], "relaxed_in": "r²SCAN+U+rVV10 (U = 1.7 eV on Mn)", "starting_structure": "a calculated one from the Materials Project"}, "ground_state": {"method": "r²SCAN+U+rVV10", "program": "dft", "energy_above_hull_meV_per_atom": 0, "magnetic_order": "ferromagnetic", "kind_of_order_is_decided_in_this_method": false}, "notes_on_the_results": {"notes": ["The zone's boundary is listed only where a wave doubles the cell. The softest mode there has 56% of its kinetic energy on Tl and 28% on O, and moves the atoms mostly along a.", "The forces are those of its calculated ferromagnetic order at 0 K.", "The remaining notes are on the crystal's structure and ground state.", "The crystal's strongest bonds, judged by their lengths, formed layers before its relaxation, and now form a three-dimensional network.", "The magnetic order is undecided, since the lowest states are too close to rank with confidence.", "The ground state's band edges weren't searched for again with spin–orbit coupling, so its gap with that may be too wide."]}, "run_times": {"this_property": ["r²SCAN+U+rVV10 single point, 431 runs (spin-polarised): from 34 s (62 atoms, 24 k-points) to 4.1 min (124 atoms, 12 k-points) on 16 vCPUs (Intel Xeon), summing to 12 h.", "PBEsol+U single point (62 atoms, 12 k-points, spin-polarised): 14 s on 16 vCPUs (Intel Xeon).", "PBEsol+U relaxation, 2 runs (62 atoms, spin-polarised): 63 s (12 k-points, 10 steps) and 73 s (63 k-points, 2 steps) on 16 vCPUs (Intel Xeon).", "PBEsol+U single point with band energies, 3 runs (62 atoms, 63 k-points, spin-polarised): from 64 s (bands at 17 k-points) to 2.7 min (bands at 71 k-points) on 16 vCPUs (Intel Xeon), summing to 4.8 min.", "PBEsol+U DFPT permittivity and Born charges with their ground state (62 atoms, 12 k-points, further k-points of its own for the field's response, spin-polarised): 3.0 min on 16 vCPUs (Intel Xeon).", "phonopy, phonon spectrum and thermal properties from given force constants (62 atoms): 54 s on 4 vCPUs (Intel Xeon).", "phonopy, phonon density of states from given force constants (62 atoms): 6 s on 4 vCPUs (Intel Xeon).", "phonopy, phonon dispersion from given force constants (62 atoms): 5 s on 4 vCPUs (Intel Xeon).", "Together these used 192 vCPU-hours."]}}